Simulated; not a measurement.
{"title": "Selective deposition: a molecule's loss from a full layer of aniline on Cu₂O(100) with 5.6 bridging OH per nm² (a model of copper's native oxide), by heat", "notation": "A star marks what is bound to the surface. Where an atom or a bond is called the face's, it may be the layer's.", "scope": "Only a few sorts of loss were searched, and “the by-product” is whatever leaves the layer. The molecule's going back as it came isn't among them. A step that takes a proton of the face's was tried only for a molecule with one nearby. No other isomer of what leaves was searched.", "series": [{"series": "Selective deposition: a molecule's loss from a layer of aniline on each surface, by heat", "what_changes": "the surface"}, {"series": "Selective deposition: a molecule's loss from a layer of each inhibitor on Cu₂O(100) with 5.6 bridging OH per nm² (a model of copper's native oxide), by heat", "what_changes": "the inhibitor"}], "method": {"slab": "The slab was cut from the bulk crystal, with 4 planes of Cu, and an H on each outer O of both sides, so that every Cu is Cu(I) with two bonds. The whole slab was relaxed, and its lower half then held. Three anneals of 1.5 ps from 550 K in r²SCAN+rVV10 found no lower form. It carries a layer of C₆H₆N from aniline, held by N–Cu bonds, in place of some of the face's OH (aniline + OH* → C₆H₆N* + H₂O), with 6 in the cell, or 4.2 per nm². Learned potentials proposed that packing, and it's full by our own criterion. For each sort of loss up to three molecules were tried, from the half that the potential finds better held (or the nearest pairs, for a disulfide), and the easiest is given. A weaker one may go sooner, and the last ones later. For this record DFT relaxed all but the 56 held atoms of the slab's 186 (Cu₆₄C₃₆H₄₆N₆O₃₄), in a periodic cell of 11.96 by 11.96 Å at 90° (1.43 nm²) that is 30 Å high.", "dft": "Plane-wave PAW DFT, with a cutoff of 540 eV (around which the plane waves fade out), the Γ point alone, Gaussian smearing of 0.01 eV and a dipole correction. Each gas is one molecule in a box, at the same cutoff. Structures were converged on r²SCAN+rVV10's own forces, to 0.03 eV/Å unless a doubt says otherwise, by our optimiser, in which a learned potential only chooses the next point. Each energy is then a single point with a search for lower electronic states, magnetic ones included. The values in HSE06-D3(BJ), optB88-vdW and rev-vdW-DF2 are such single points on r²SCAN+rVV10's structures, and not those methods' own minima or saddles. ωB97M-V was run only where r²SCAN+rVV10 gives the slab a gap of over 1.2 eV in all the states concerned.", "search_for_reactions": "The sorts of reaction were chosen by rule, from the molecule's groups and the face's sites. Each was searched with the potential PET-MAD (PET-MAD-S 1.6, learned from r²SCAN without spin), with D3(BJ) added, from many conformers at a few sites of each kind, by climbing from half-made bonds and by driving them. DFT followed the likeliest paths of the likeliest sorts, going by their tops and by how firmly their products are held. A product is its own path's, and a lower one may lie at another site. A saddle has a negative curvature in DFT, and was followed down on both sides. No barrier was searched for between the layer and a path's own start. A lower path, or another reaction altogether, may exist.", "states": "All of these are r²SCAN+rVV10's, unless a key names another method. An atom's number is its place in the cell, and a bonded neighbour is any atom within about 1.3 times the sum of the covalent radii, which at a saddle can be a mere contact. Energies count from the surface before the step, with any arriving gas far away. An imaginary wavenumber is from DFT's curvature along a direction that the optimiser's model gave, so its size is a lower limit. A slab's gap and edges are those of the whole thin slab at its k-points, surface states and underside included, so they aren't the material's own. Where a molecule has no bound empty level, its LUMO is a state of its box. The dipole is the whole cell's, and is positive where its positive end is on top. Lists of vibrations hold the other atoms still, and so can give a smaller imaginary one. Positions are those of the molecule and the atoms that hold it, with the vacuum along +z."}, "known_errors": ["This method's transition states missed our check against measurements: r²SCAN+rVV10 put 18 of 19, mostly of small molecules on silicon and metals, lower against the gas than experiments do, and was off by 0.38 eV on average (76% of their mean size, or 3.7 decades in a rate at 250 °C), and rev-vdW-DF2 by 0.30 eV (59%). A second check judged r²SCAN+rVV10's mean errors by pass marks that we fixed beforehand. Its measurements are mostly of small molecules, and its desorptions mostly of weakly bound ones, near 200 K. The 55 free-energy barriers to desorption from metals were 22% off, mostly too high, which passes, but is no better than guessing one value for all (rev-vdW-DF2 was 30% off, mostly too low, and misses). Without Au and Ag r²SCAN+rVV10's error is 32%, which would miss. The 31 on bare oxides and graphite were 18% off, which passes (rev-vdW-DF2 was 29% off, and misses). The 20 prefactors of desorption were 1.5 decades off, mostly too high, which only just passes, but is no better than guessing one value for all. The 16 free-energy barriers to a first reaction on metals were 26% off, mostly too low, which misses (rev-vdW-DF2 was 26% off, mostly too low, and misses). The 14 free-energy barriers to a layer's decomposition on metals were 51% off, mostly too high, which misses, and is no better than guessing one value for all (rev-vdW-DF2 was 50% off, and misses). The worst was four times too high, in a perfect layer that left its fragments no free site, and 3 more layers gave no value. The 10 chances that a precursor reacts at a collision were 4.2 decades off, too high in 8, which misses, and is no better than guessing one value for all (rev-vdW-DF2 was 4.0 decades off, too high in 8, and misses). About half of those references are our estimates from the dose that saturates a face, whereas the calculation is for its best site. The 12 chances that H₂ or CH₄ reacts at a collision with a metal were 1.6 decades off, too high in 12, which passes (rev-vdW-DF2 was 1.0 decades off, too high in 10, and passes). The 43 full layers' densities were 27% off, which misses. On metals the outcome was right for 42 of 43 molecules that react on heating, and 18 of 27 that leave whole, which misses. Another 5 of its slowest cases hadn't ended. No rate was checked for a precursor of Mo, Ru or Hf, on a native oxide, or for any precursor on a layer.", "Outside the rates, energies are electronic ones, extrapolated to no smearing, with no zero-point, thermal or entropy terms and no spin–orbit coupling. They hold for this slab and coverage, and the slab's size wasn't varied for this case.", "The layer is one small, perfect patch, and its neighbours' rearranging adds noise to every energy. A molecule beside a gap, a step or an earlier loss may go much sooner. One that has made further bonds to the face or to its neighbours, which this layer leaves out, may go much later.", "These are calculated steps on ideal slabs, and no forecast of whether or where a film grows, even where the methods agree. A rule that we built on such steps called 22 of 50 published cases of selective deposition rightly (44%), where always saying “no selectivity” gets 25."], "doubts": ["A real native oxide is disordered, can have Cu(II) at its top, and has the metal beneath it. This slab has none of those, and no Cu that lacks a bond.", "The step C₆H₆N* + H* → aniline uses up a cell's 2 remaining acidic H, so by itself it can take at most 2 of its 6 molecules, and only thins the layer."], "reactions": [{"sort": "leaving with a proton of the face's", "equation": "C₆H₆N* + H* → aniline", "reacting_bonds": {"where_the_path's_search_began": "with the proton of an OH bonded to two Cu, for the third molecule that was tried", "bonds_to_form": ["H108–N135"], "bonds_to_break": ["O98–H108"], "bonds_free_to_break_or_stay": ["N135–Cu86", "N135–Cu94"]}, "outcome": "One saddle was found on the path.", "doubts": ["Some of these results are doubtful; see the notes after them."], "values": [{"quantity": "energy of the highest saddle, from the surface before it", "eV": {"r²SCAN+rVV10": 1.44, "HSE06-D3(BJ)": 2.06, "optB88-vdW": 1.39, "rev-vdW-DF2": 1.34}, "agreement": "The slab's 4 methods with dispersion agree on the sign, and span 0.72 eV, or 50% of r²SCAN+rVV10's value."}, {"quantity": "reaction energy with all the products on the surface, from the surface before it", "eV": {"r²SCAN+rVV10": 1.37, "HSE06-D3(BJ)": 2.01, "optB88-vdW": 1.32, "rev-vdW-DF2": 1.28}, "agreement": "The slab's 4 methods with dispersion agree on the sign, and span 0.73 eV, or 53% of r²SCAN+rVV10's value."}, {"quantity": "reaction energy with the by-product in the gas, from the surface before it", "eV": {"r²SCAN+rVV10": 3.2, "HSE06-D3(BJ)": 4.08, "optB88-vdW": 3.17, "rev-vdW-DF2": 2.89}, "agreement": "The slab's 4 methods with dispersion agree on the sign, and span 1.19 eV, or 37% of r²SCAN+rVV10's value."}, {"quantity": "desorption energy of the by-product, which includes the surface's relaxation afterwards, with no barrier searched for", "eV": {"r²SCAN+rVV10": 1.82, "HSE06-D3(BJ)": 2.07, "optB88-vdW": 1.85, "rev-vdW-DF2": 1.61}, "agreement": "The slab's 4 methods with dispersion agree on the sign, and span 0.46 eV, or 25% of r²SCAN+rVV10's value."}], "states": [{"state": "the path's start", "is": "a minimum", "energy_eV": 1.16, "lengths_Å": {"H108–N135": 2.12, "O98–H108": 0.98, "N135–Cu86": 1.87, "N135–Cu94": 3.48}, "other_bonds_since_the_reactants": "Cu86–Cu94 formed"}, {"state": "the saddle", "is": "a saddle", "energy_eV": 1.44, "lengths_Å": {"H108–N135": 1.24, "O98–H108": 1.29, "N135–Cu86": 1.98, "N135–Cu94": 3.72}, "angles_deg": {"O98–H108–N135": 170, "Cu86–N135–H108": 94, "Cu94–N135–H108": 109}, "imaginary_wavenumber_per_cm": 998, "bonded_neighbours_Å": {"Cu86": "N135 1.98, O75 2.02, Cu94 2.39, Cu62 2.56, Cu70 2.57, Cu91 2.83", "Cu94": "O73 1.92, Cu86 2.39, Cu70 2.48, Cu62 2.50, Cu85 2.56, Cu61 2.79", "O98": "Cu87 1.80, Cu95 1.81", "H108": "N135 1.24", "N135": "H142 1.02, H108 1.24, C136 1.40, Cu86 1.98"}, "bader_charges_e": {"Cu86": 0.45, "Cu94": 0.29, "O98": -1.14, "H108": 0.55, "N135": -1.2}, "gap_eV": {"r²SCAN+rVV10": 0.41, "HSE06-D3(BJ)": 1.17}, "dipole_e_Å": -0.04}, {"state": "the path's end", "is": "a minimum", "energy_eV": 1.37, "lengths_Å": {"H108–N135": 1.06, "O98–H108": 1.69, "N135–Cu86": 2.03, "N135–Cu94": 3.77}, "bonded_neighbours_Å": {"Cu86": "O75 2.01, N135 2.03, Cu94 2.40, Cu70 2.54, Cu62 2.56", "Cu94": "O73 1.92, Cu86 2.40, Cu70 2.47, Cu62 2.49, Cu85 2.55, Cu61 2.78", "O98": "Cu95 1.78, Cu87 1.78", "H108": "N135 1.06", "N135": "H142 1.02, H108 1.06, C136 1.42, Cu86 2.03"}, "bader_charges_e": {"Cu86": 0.45, "Cu94": 0.29, "O98": -1.11, "H108": 0.5, "N135": -1.19}, "gap_eV": {"r²SCAN+rVV10": 0.26, "HSE06-D3(BJ)": 0.97}, "dipole_e_Å": 0.01}, {"state": "the surface after the step", "is": "a minimum", "bonded_neighbours_Å": {"Cu86": "O75 1.93, Cu94 2.41, Cu70 2.51, Cu95 2.55, Cu62 2.55, Cu91 2.73, Cu63 2.79", "Cu94": "O73 1.94, Cu86 2.41, Cu70 2.45, Cu62 2.48, Cu85 2.53, Cu61 2.79", "O98": "Cu95 1.75, Cu87 1.77"}, "bader_charges_e": {"Cu86": 0.3, "Cu94": 0.28, "O98": -1.04}, "gap_eV": {"r²SCAN+rVV10": 0.2, "HSE06-D3(BJ)": 0.84}, "band_edges_from_the_vacuum_eV": {"r²SCAN+rVV10": {"highest_filled": -4.15, "lowest_empty": -3.95}, "HSE06-D3(BJ)": {"highest_filled": -4.74, "lowest_empty": -3.91}}, "dipole_e_Å": -0.08}, {"state": "the leaving gas", "is": "a molecule of C₆H₇N", "lengths_Å": {"H108–N135": 1.01}, "bonded_neighbours_Å": {"H108": "N135 1.01", "N135": "H142 1.01, H108 1.01, C136 1.39"}, "bader_charges_e": {"H108": 0.39, "N135": -1.15}, "homo_lumo_gap_eV": {"r²SCAN+rVV10": 4.29, "HSE06-D3(BJ)": 5.05}}], "vibrations_at_its_top": {"method": "r²SCAN+rVV10, harmonic, with imaginary wavenumbers written as negative", "moving_atoms": "C6H7NO", "zero_point_energy_less_the_reactants_eV": -0.12, "wavenumbers_per_cm": [3398, 3185, 3170, 3154, 3137, 3111, 1628, 1614, 1581, 1518, 1497, 1410, 1369, 1356, 1273, 1231, 1186, 1173, 1094, 1045, 1015, 997, 974, 898, 852, 841, 817, 771, 706, 678, 631, 588, 560, 538, 469, 418, 389, 264, 177, 138, 118, 98, 61, 51, -1001]}, "positions_Å": {"the saddle": "Cu61 -1.41 5.86 11.89; Cu62 1.37 8.92 11.94; Cu70 -1.51 8.86 11.89; O73 0.06 5.83 13.03; O75 0.00 11.94 12.93; Cu85 -2.57 7.26 14.00; Cu86 -0.11 10.07 13.68; Cu87 -2.85 13.33 13.71; Cu91 2.70 10.33 13.90; Cu94 -0.08 7.68 13.54; Cu95 -3.00 10.37 13.60; O98 -2.69 11.80 14.66; H108 -1.54 11.41 15.09; N135 -0.51 10.83 15.46; C136 -0.73 10.25 16.71; C137 0.11 10.52 17.80; C138 -0.17 10.01 19.06; C139 -1.30 9.23 19.26; C140 -2.15 8.95 18.19; C141 -1.86 9.45 16.93; H142 0.28 11.48 15.53; H143 0.98 11.16 17.64; H144 0.49 10.23 19.88; H145 -1.53 8.83 20.24; H146 -3.04 8.35 18.33; H147 -2.52 9.23 16.08", "the surface after the step": "Cu61 -1.41 5.89 11.90; Cu62 1.39 8.91 11.87; Cu63 -1.48 12.04 11.86; Cu70 -1.56 8.89 11.86; O73 0.06 5.91 13.05; O75 -0.02 12.05 12.98; Cu85 -2.55 7.29 14.00; Cu86 -0.13 10.19 13.47; Cu87 -2.92 13.32 13.71; Cu91 2.57 10.29 13.86; Cu94 -0.11 7.78 13.49; Cu95 -2.66 10.36 13.78; O98 -2.81 11.85 14.69"}, "notes_on_the_results": {"doubts": ["The path's start lies 1.16 eV above the surface before the step. No path up to it was converged, so a higher saddle may lie there."]}}], "rates": {"about": "Rates are by transition-state theory, from each named method's energies on r²SCAN+rVV10's structures, with a value for each temperature. The spread is the range of the methods' logarithms. rev-vdW-DF2 and optB88-vdW are close kin, so their agreement shows little. Gases are ideal, with their translation, rigid rotation, symmetry number and spin. Calculated vibrations are r²SCAN+rVV10's harmonic ones, of the whole molecule and of the surface's light atoms that it engages. A small imaginary one counts as real, and any under 50 cm⁻¹ is raised to that. Every site is taken to cover 0.2 nm², to match the calculated one, to ignore its neighbours and to trap each molecule that strikes it while it's empty. Desorption follows from that by detailed balance. “At once” marks a constant over kT/h, about 10¹³ s⁻¹, where this theory fails and no spread is given. A reaction's rate is how fast an unreacted site is converted for good, if that were its only reaction. A layer's group that leaves as a molecule counts as lost only once it's in the gas. Tunnelling, other conformers and a weakly bound molecule's free gliding are left out, so the spread isn't the whole error. These are single steps on an ideal face, and not rates of growth.", "celsius": [150, 250, 350, 450], "reactions": [{"equation": "C₆H₆N* + H* → aniline", "vibrations": "calculated", "over_its_transition_state": {"log10_prefactor_per_second_at_250_C": 13.0, "arrhenius_activation_energy_eV_at_250_C": {"r²SCAN+rVV10": 1.34, "rev-vdW-DF2": 1.24, "optB88-vdW": 1.29, "HSE06-D3(BJ)": 1.96}, "log10_rate_constant_per_second": {"r²SCAN+rVV10": [-2.9, 0.1, 2.2, 3.7], "rev-vdW-DF2": [-1.7, 1.1, 3.1, 4.4], "optB88-vdW": [-2.3, 0.6, 2.6, 4.1], "HSE06-D3(BJ)": [-10.3, -5.8, -2.8, -0.6], "spread": [8.6, 6.9, 5.9, 5.0]}}, "log10_reverse_rate_constant_per_second": {"r²SCAN+rVV10": ["at once", "at once", "at once", "at once"], "rev-vdW-DF2": ["at once", "at once", "at once", "at once"], "optB88-vdW": ["at once", "at once", "at once", 13.1], "HSE06-D3(BJ)": ["at once", "at once", "at once", "at once"]}, "desorption_of_its_by_product": {"log10_prefactor_per_second_at_250_C": 18.5, "arrhenius_activation_energy_eV_at_250_C": {"r²SCAN+rVV10": 1.74, "rev-vdW-DF2": 1.53, "optB88-vdW": 1.77, "HSE06-D3(BJ)": 1.98}, "log10_rate_constant_per_second": {"r²SCAN+rVV10": [-2.3, 1.7, 4.4, 6.3], "rev-vdW-DF2": [0.2, 3.7, 6.1, 7.8], "optB88-vdW": [-2.6, 1.4, 4.2, 6.1], "HSE06-D3(BJ)": [-5.2, -0.6, 2.4, 4.6], "spread": [5.4, 4.3, 3.7, 3.2]}}, "log10_rate_per_site_per_second": {"r²SCAN+rVV10": [-18.6, -11.4, -6.6, -3.2], "rev-vdW-DF2": [-14.9, -8.5, -4.2, -1.1], "optB88-vdW": [-18.2, -11.1, -6.4, -3.0], "HSE06-D3(BJ)": [-29.0, -19.9, -13.8, -9.3], "spread": [14.1, 11.4, 9.6, 8.2]}}]}, "run_times": ["r²SCAN+rVV10 relaxation, with the learned potential PET-MAD choosing the steps, 2 runs (172 to 186 atoms): 107 to 181 s each on 16 vCPUs (AMD EPYC).", "r²SCAN+rVV10 single point, with a search for lower electronic states, 7 runs (172 to 186 atoms): 260 to 890 s each on 16 vCPUs (AMD EPYC).", "search for the step's paths with the learned potential PET-MAD and D3(BJ) (186 atoms): 2,071 s on 32 vCPUs (AMD EPYC).", "r²SCAN+rVV10 search for saddles and their ends in the DFT code, with the learned potential PET-MAD choosing the steps (186 atoms): 2,869 s on 16 vCPUs (Intel Xeon).", "r²SCAN+rVV10 relaxation of a molecule in the DFT code, with the learned potential PET-MAD choosing the steps (14 atoms): 55 s on 8 vCPUs (AMD EPYC).", "r²SCAN+rVV10 single point of a molecule in the DFT code, with a search for lower electronic states (14 atoms): 89 s on 8 vCPUs (AMD EPYC).", "rev-vdW-DF2 single point of a molecule in the DFT code, with a search for lower electronic states (14 atoms): 38 s on 8 vCPUs (AMD EPYC).", "optB88-vdW single point of a molecule in the DFT code, with a search for lower electronic states (14 atoms): 38 s on 8 vCPUs (AMD EPYC).", "HSE06-D3(BJ) single point of a molecule in the DFT code, with a search for lower electronic states (14 atoms): 118 s on 8 vCPUs (Intel Xeon).", "rev-vdW-DF2 single point, with a search for lower electronic states (186 atoms): 129 s on 16 vCPUs (AMD EPYC).", "optB88-vdW single point, with a search for lower electronic states (186 atoms): 108 s on 16 vCPUs (AMD EPYC).", "HSE06-D3(BJ) single point, with a search for lower electronic states (186 atoms): 32 s on one H200.", "rev-vdW-DF2 single points on 3 structures in the DFT code, with a search for lower electronic states (186 atoms): 309 s on 16 vCPUs (AMD EPYC).", "optB88-vdW single points on 3 structures in the DFT code, with a search for lower electronic states (186 atoms): 423 s on 16 vCPUs (AMD EPYC).", "HSE06-D3(BJ) single points on 3 structures in the DFT code, with a search for lower electronic states (186 atoms): 133 s on one H200.", "r²SCAN+rVV10 force constants by finite differences in the DFT code, 7 runs (172 to 186 atoms): 186 to 1,406 s each on 16 vCPUs (AMD EPYC).", "r²SCAN+rVV10 force constants by finite differences in the DFT code (14 atoms): 810 s on 8 vCPUs (AMD EPYC)."]}